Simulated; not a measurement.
{"formula": "C12H12N2O8S", "space_group": "P-1", "property": "band gap", "method": {"name": "HSE06, without phonons or spin–orbit coupling, but for the values that name the coupling", "program": "dft", "known_error": "In our tests on crystals of molecules or rare-gas atoms, HSE06's gap was 2 to 4.6 eV narrower than our G₀W₀'s and 3.8 narrower than one measured band gap, though 0.3 above one edge of absorption."}, "notes": ["Coordinates of k are in the reciprocal axes of the conventional cell."], "structure": {"cell": {"a": 6.814, "b": 8.312, "c": 12.042, "alpha": 100.61, "beta": 94.32, "gamma": 103.01}, "sites": [["C", "2i", 0.0628, 0.2106, 0.0186], ["C", "2i", 0.0905, 0.4592, 0.1601], ["C", "2i", 0.0944, 0.0705, 0.3528], ["C", "2i", 0.1113, 0.5455, 0.874], ["C", "2i", 0.1157, 0.2427, 0.3871], ["C", "2i", 0.1776, 0.3349, 0.1065], ["C", "2i", 0.1878, 0.9882, 0.4225], ["C", "2i", 0.1988, 0.4054, 0.8207], ["C", "2i", 0.2217, 0.6766, 0.9595], ["C", "2i", 0.2343, 0.3311, 0.4885], ["C", "2i", 0.2608, 0.5169, 0.5235], ["C", "2i", 0.3258, 0.243, 0.555], ["H", "2i", 0.0011, 0, 0.275], ["H", "2i", 0.039, 0.31, 0.3361], ["H", "2i", 0.1243, 0.1151, 0.9689], ["H", "2i", 0.1757, 0.5616, 0.2278], ["H", "2i", 0.1749, 0.8534, 0.4039], ["H", "2i", 0.2245, 0.8948, 0.0721], ["H", "2i", 0.3325, 0.3332, 0.1312], ["H", "2i", 0.3541, 0.0092, 0.5772], ["H", "2i", 0.3798, 0.6914, 0.9889], ["H", "2i", 0.3711, 0.7077, 0.6466], ["H", "2i", 0.42, 0.3001, 0.6347], ["H", "2i", 0.4363, 0.3143, 0.8281], ["O", "2i", 0.0993, 0.2901, 0.7465], ["O", "2i", 0.2074, 0.6, 0.4587], ["O", "2i", 0.2693, 0.9875, 0.8455], ["O", "2i", 0.3494, 0.5792, 0.6287], ["O", "2i", 0.3861, 0.4181, 0.8642], ["O", "2i", 0.3885, 0.0555, 0.1474], ["O", "2i", 0.4077, 0.8992, 0.6706], ["O", "2i", 0.4602, 0.8186, 0.2191], ["N", "2i", 0.1317, 0.792, 0.0111], ["N", "2i", 0.2982, 0.076, 0.521], ["S", "2i", 0.4543, 0.0029, 0.7905]], "relaxed_in": "r²SCAN+rVV10", "starting_structure": "a measured one from the Crystallography Open Database"}, "values": {"band_gap_eV": 4.17, "gap_type": "direct", "valence_top_at": "zone-boundary point k = (0.5, 0, 0)", "conduction_bottom_at": "zone-boundary point k = (0.5, 0, 0)", "least_direct_gap_eV": 4.17, "band_gap_with_spin_orbit_eV": 4.17}, "ground_state": {"method": "r²SCAN+rVV10", "program": "dft", "energy_above_hull_meV_per_atom": 184, "band_gap_eV": 2.95, "magnetic_order": "none"}, "notes_on_the_results": {"notes": ["The valence bands are as high at the zone-boundary point k = (0.5, −0.5, 0), to within 0.01 eV.", "Spin–orbit coupling doesn't change the gap in r²SCAN on this structure, and so is taken not to change HSE06's.", "The remaining notes are on the crystal's structure and ground state.", "Its volume ends 6% smaller than in the measured structure from which it began. The calculation leaves out thermal and zero-point expansion."]}, "run_times": {"this_property": ["HSE06 single point with band energies (70 atoms, 18 k-points, bands at 6 k-points): 83 s on 32 vCPUs (Intel Xeon).", "r²SCAN single point, 2 runs (70 atoms): 18 s (18 k-points) and 54 s (72 k-points) on 16 vCPUs (Intel Xeon).", "r²SCAN single point with band energies, 2 runs (70 atoms, 18 k-points): 15 s (bands at 46 k-points) and 33 s (bands at 95 k-points) on 16 vCPUs (AMD EPYC).", "r²SCAN+SOC single point with band energies (70 atoms, 18 k-points, with a search for the band edges over many further k-points): 30 s on 16 vCPUs (AMD EPYC).", "Together these used 84 vCPU-minutes.", "Of these, the runs added for a study of the band edges with spin–orbit coupling (methods run: r²SCAN, r²SCAN+SOC) used 40 vCPU-minutes.", "A calculation may also rest on runs that weren't added for it."]}}